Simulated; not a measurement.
{"material": "amorphous B₇₃N₂₇ at 2.450 g/cm³", "family": "covalent amorphous films", "design": {"base": "B", "second": "N", "second_percent": 27, "third": null, "third_percent": 0, "fourth": null, "fourth_percent": 0, "packing": 81}, "nominal_atomic_percent": {"B": 73.0, "N": 27.0}, "method": "One cell of this glass, which learned potentials quenched from the melt and DFT then relaxed. One cell's values scatter about the glass's. Springs hindered gas molecules from forming while it was hot, and where there is Si they also hinder any O from bonding to C or H. The density is an input. So fast a quench leaves far more dangling bonds than a real film has, and the composition may really crystallise or unmix. VASP then calculated the cells in r²SCAN+rVV10 at one k-point, without spin. A cell counts as relaxed if no force is over 0.15 eV/Å. A learned potential proposes how the ions follow a strain or a field, and directions in which it slides are pinned. That can leave one cell's modulus a fifth too high. The moduli are Voigt's averages, an upper bound. Neighbours are counted within 0.4 Å of the sum of their covalent radii but not across four-membered rings, and their means are over the atoms other than hydrogen. The mean bond length averages each kind of bond's median, and leaves out bonds to hydrogen. The formation energy is from the elements' crystals and molecules, whose runs had their own cutoff and k-meshes, with no correction. The electrons' responses are plain r²SCAN's. The spectrum is of independent electrons on a finer mesh, with the empty bands raised by HSE06's shift. The index is at 633 nm, from ε∞ in a finite field, with that spectrum's dispersion. A defect's absorption can pull a cell's index below √ε∞.", "check_against_measurements": {"summary": "Against measurements on deposited films, at their measured densities, this method's mean error, and its root-mean-square error in a change, were: Young's modulus 15% high and 31% (9 cases, and 4 with no value); index 31% high and 76% (10 cases, and 7 with no value); dielectric constant κ 4% low and 23% (13 cases, and 1 with no value). Over amorphous materials of all sorts, they were 1% high and 2% for 50 bond lengths, and 1% high and 13% for 53 coordination numbers. The index did no better than predicting no change. No formation energy or thermal conductivity was compared.", "properties": {"Young's modulus": {"bar": "missed, with an error in a change of 31%, against a bar of 22% and 143% for predicting no change", "least_change_taken_as_resolved": "37%"}, "dielectric constant κ": {"bar": "missed, with an error in a change of 23%, against a bar of 15% and 40% for predicting no change", "least_change_taken_as_resolved": "27%"}, "mean bond length": {"bar": "missed, with an error in a change of 2.7% among films, against a bar of 2% and 22% for predicting no change", "least_change_taken_as_resolved": "4%"}, "mean coordination number": {"bar": "missed, with an error in a change of 13% (15% among films), against a bar of 10% and 69% for predicting no change", "least_change_taken_as_resolved": "17%"}}, "failed": {"refractive index": "an error in a change of 76%, against a bar of 3.5% and 18% for predicting no change"}}, "atoms_in_the_cell": {"B": 73, "N": 27}, "density_g_per_cm3": 2.45, "youngs_modulus_gpa": 323.791, "mean_coordination": 4.42, "mean_bond_length_angstrom": 1.657, "formation_energy_ev_per_atom": -0.352, "pressure_gpa": 1.322, "bulk_modulus_gpa": 197.387, "shear_modulus_gpa": 131.987, "failures": [], "structure_from_the_learned_potential": {"cubic_cell_side_angstrom": 9.249, "positions_angstrom": {"B": [[5.618, 8.443, 8.292], [0.132, 6.456, 5.136], [5.1, 3.496, 0.749], [5.53, 4.901, 1.955], [0.618, 7.993, 5.926], [5.724, 7.973, 0.717], [2.215, 3.694, 0.326], [4.53, 6.92, 7.482], [2.411, 7.262, 3.84], [1.649, 6.843, 8.843], [8.242, 0.344, 5.616], [6.183, 0.431, 2.82], [5.47, 3.959, 4.097], [5.567, 6.266, 0.78], [3.481, 9.097, 6.063], [7.433, 0.489, 0.505], [2.351, 0.72, 3.529], [4.431, 2.078, 1.394], [7.63, 5.639, 3.528], [2.389, 2.676, 6.652], [4.666, 2.511, 8.636], [3.856, 5.068, 2.667], [5.987, 6.564, 8.345], [2.068, 8.812, 4.905], [2.998, 2.903, 8.179], [3.605, 3.769, 1.463], [3.869, 4.179, 9.001], [3.361, 6.967, 2.394], [4.344, 5.879, 8.806], [2.126, 6.728, 1.194], [3.958, 0.814, 3.38], [9.052, 7.478, 8.967], [6.939, 6.207, 6.022], [3.544, 1.237, 0.137], [3.036, 3.601, 4.498], [9.183, 5.564, 1.405], [8.042, 5.059, 7.92], [2.258, 5.779, 2.656], [0.66, 7.818, 4.124], [6.573, 1.28, 7.211], [7.963, 3.694, 3.028], [2.525, 2.063, 1.396], [3.497, 7.781, 5.008], [0.855, 6.562, 6.707], [7.867, 7.785, 2.161], [1.054, 4.731, 3.264], [8.249, 4.332, 5.529], [9.208, 2.968, 7.175], [0.588, 1.306, 8.829], [0.859, 7.865, 0.94], [1.336, 6.176, 4.085], [0.629, 2.989, 4.867], [4.097, 7.233, 0.893], [6.309, 7.488, 4.083], [4.564, 9.045, 4.575], [4.598, 6.927, 5.861], [8.286, 8.711, 7.946], [1.235, 5.164, 0.359], [7.936, 2.907, 9.246], [3.422, 8.444, 3.386], [4.953, 2.618, 6.071], [4.003, 8.584, 7.564], [7.134, 2.213, 4.829], [7.702, 2.269, 2.277], [2.015, 1.956, 9.082], [6.27, 4.697, 0.44], [0.023, 9.193, 0.225], [0.457, 5.942, 8.118], [8.354, 0.362, 3.943], [3.262, 7.38, 8.581], [0.698, 0.125, 1.932], [4.158, 8.837, 0.005], [3.374, 1.176, 4.968]], "N": [[7.02, 6.031, 7.419], [5.86, 2.96, 5.013], [8.024, 5.69, 5.057], [7.31, 1.328, 5.994], [7.215, 6.952, 3.143], [5.891, 8.809, 4.009], [7.47, 1.916, 0.949], [7.387, 1.341, 3.395], [8.387, 4.069, 6.855], [8.936, 2.355, 8.39], [3.453, 2.603, 5.579], [9.097, 8.707, 3.077], [1.017, 2.607, 6.22], [8.761, 6.994, 1.192], [7.526, 4.301, 9.157], [8.392, 3.247, 4.535], [5.432, 2.156, 7.368], [4.091, 4.367, 3.976], [8.84, 4.904, 2.708], [8.817, 8.765, 6.596], [6.797, 8.784, 1.534], [6.485, 4.515, 3.17], [1.644, 1.174, 2.327], [1.623, 3.604, 4.048], [5.87, 6.749, 5.268], [4.981, 1.256, 2.481], [6.921, 0.164, 8.2]]}}, "structure_relaxed_by_dft": {"cubic_cell_side_angstrom": 9.249, "positions_angstrom": {"B": [[5.659, 8.456, 8.265], [0.302, 6.454, 5.12], [4.971, 3.565, 0.842], [5.542, 4.977, 2.072], [0.671, 8.019, 5.854], [5.732, 7.957, 0.677], [2.077, 3.607, 0.3], [4.504, 6.783, 7.445], [3.165, 6.674, 3.558], [1.619, 6.79, 8.589], [8.245, 0.341, 5.665], [6.172, 0.455, 2.812], [5.507, 3.918, 4.168], [5.488, 6.283, 0.829], [3.573, 8.908, 5.926], [7.134, 0.605, 0.525], [2.309, 0.733, 3.51], [4.415, 2.085, 1.369], [7.685, 5.682, 3.572], [2.371, 2.601, 6.692], [4.636, 2.518, 8.715], [3.96, 5.082, 2.8], [5.986, 6.573, 8.404], [2.103, 8.834, 4.887], [2.939, 2.771, 8.224], [3.412, 3.713, 1.491], [3.75, 4.161, 9.049], [2.693, 7.512, 1.992], [4.275, 5.849, 8.838], [2.328, 6.455, 0.833], [3.928, 0.795, 3.316], [9.14, 7.456, 9.034], [6.991, 6.276, 6.049], [3.471, 1.244, 0.14], [3.043, 3.535, 4.535], [9.242, 5.564, 1.439], [7.962, 5.038, 7.952], [2.392, 5.717, 2.495], [0.661, 7.882, 4.112], [6.612, 1.339, 7.278], [7.984, 3.723, 3.065], [2.415, 2.131, 1.475], [3.513, 7.658, 4.816], [1.003, 6.674, 6.858], [7.965, 7.829, 2.202], [1.046, 4.823, 3.403], [8.253, 4.37, 5.548], [9.16, 2.966, 7.177], [0.42, 1.3, 8.822], [1.121, 7.797, 1.033], [1.508, 6.376, 3.889], [0.634, 3.015, 4.898], [4.0, 7.312, 0.808], [6.334, 7.511, 4.069], [4.558, 9.093, 4.489], [4.62, 6.869, 5.833], [8.482, 8.818, 8.047], [1.117, 5.053, 0.262], [7.846, 2.927, 0.004], [3.197, 8.451, 3.362], [4.946, 2.57, 6.128], [4.126, 8.492, 7.438], [7.153, 2.225, 4.889], [7.669, 2.295, 2.311], [1.914, 1.882, 9.172], [6.21, 4.722, 0.539], [0.362, 9.117, 0.222], [0.344, 5.894, 8.095], [8.328, 0.389, 3.961], [3.263, 7.401, 8.45], [0.636, 0.236, 1.924], [4.079, 8.863, 9.124], [3.344, 1.105, 4.934]], "N": [[6.994, 6.06, 7.46], [5.873, 2.934, 5.088], [8.125, 5.753, 5.104], [7.329, 1.334, 6.048], [7.255, 6.972, 3.137], [5.884, 8.824, 3.974], [7.378, 1.943, 0.967], [7.382, 1.37, 3.414], [8.325, 4.072, 6.87], [8.829, 2.362, 8.387], [3.439, 2.517, 5.625], [9.064, 8.739, 3.067], [0.989, 2.598, 6.245], [8.912, 7.019, 1.254], [7.445, 4.308, 9.187], [8.405, 3.272, 4.558], [5.442, 2.184, 7.452], [4.121, 4.259, 4.021], [8.879, 4.935, 2.771], [8.882, 8.77, 6.625], [6.795, 8.801, 1.509], [6.53, 4.527, 3.251], [1.513, 1.284, 2.411], [1.636, 3.653, 4.101], [5.926, 6.771, 5.266], [4.965, 1.245, 2.44], [6.987, 0.224, 8.282]]}}, "run_times": ["melt and quenches on learned NEPs in LAMMPS, and an anneal on PET-MAD-S 1.6, 6 runs (100 atoms): 5,503 to 5,598 s each on 4 vCPUs (AMD EPYC).", "r²SCAN+rVV10 relaxation in VASP, 5 runs (100 atoms): 451 to 1,183 s each on 16 vCPUs (AMD EPYC, Intel Xeon).", "r²SCAN response to a field in VASP, 4 runs (100 atoms): 499 to 1,156 s each on 16 vCPUs (AMD EPYC, Intel Xeon).", "r²SCAN+rVV10 force constants in VASP, 3 runs (100 atoms): 397 to 798 s each on 16 vCPUs (AMD EPYC, Intel Xeon).", "r²SCAN+rVV10 elastic constants in VASP, 5 runs (100 atoms): 495 to 911 s each on 16 vCPUs (AMD EPYC, Intel Xeon).", "HSE06 levels in VASP, 4 runs (100 atoms): 39 to 99 s each on 16 vCPUs (AMD EPYC, Intel Xeon).", "r²SCAN optical spectrum in VASP, 4 runs (100 atoms): 155 to 304 s each on 16 vCPUs (Intel Xeon).", "r²SCAN+rVV10 force constants in VASP, with no result: 389 s on 16 vCPUs (AMD EPYC)."]}